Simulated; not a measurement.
{"formula": "Ba2Sr2Zn3Si5", "space_group": "P-6m2", "property": "optical response and colour of a metal", "method": {"name": "r²SCAN", "program": "dft", "known_error": "In our tests on 21 metals, its reflectance near 633 nm missed the measured one by 4 percentage points in the median, but by 19 to 28 in copper, TiN and AuAl₂, and in an earlier test by 38 in VN."}, "notes": ["The spectrum is that of independent particles, without local fields or spin–orbit coupling. The free electrons' damping isn't calculated, but taken as 0.1 eV. The transitions between bands are smeared by 0.1 eV, and their lifetimes, which would smooth peaks and dips, are left out.", "A reflectance is a flat surface's at normal incidence, and the colour is that of its mirror reflection in daylight. They and ε are means over polarisations. The film is free-standing and has that mean ε, and the sunlight is AM1.5G. The sphere is far smaller than the wavelength, and a value for a range is a mean over photon energy. The dip is the lowest clear local minimum from 390 to 750 nm, and its place is only rough.", "The lowest plasmon is taken as the first energy at which ε₁ rises through zero with an ε₂ under 2, or under 5 if that zero is sharp. The strongest peak of energy loss can lie far higher. Over 8 eV ε₁ often grazes zero, so the plasmon can be many eV wide, and another zero could have counted. Its energy hasn't been tested against measurement."], "structure": {"cell": {"a": 4.262, "c": 19.075}, "sites": [["Ba", "2g", 0, 0, 0.3691], ["Sr", "2g", 0, 0, 0.1194], ["Zn", "1c", "1/3", "2/3", 0], ["Zn", "2i", "2/3", "1/3", 0.2385], ["Si", "1d", "1/3", "2/3", 0.5], ["Si", "1e", "2/3", "1/3", 0], ["Si", "1f", "2/3", "1/3", 0.5], ["Si", "2h", "1/3", "2/3", 0.237]], "relaxed_in": "r²SCAN", "starting_structure": "a calculated one, made by putting other elements into a structure from the Materials Project or the Crystallography Open Database and relaxing it with the learned potential PET-OMat"}, "values": {"unscreened_plasma_energy_of_free_electrons_eV": 3.22, "least_unscreened_plasma_energy_over_polarisations_eV": 0.17, "polarisation_of_plasmon_and_onset": "across c", "lowest_plasmon_eV": 11.56, "interband_onset_eV": null, "reflectance_percent": {"450 nm": 42, "550 nm": 42, "633 nm": 42, "650 nm": 43}, "permittivity_at_633_nm": {"ε1": 3.9, "ε2": 13}, "dip_in_reflectance": {"wavelength_nm": 500, "reflectance_percent": 35}, "interband_ε2": {"0.5 eV": 11, "0.75 eV": 8.2, "1 eV": 6.6, "1.25 eV": 17, "1.5 eV": 14, "2 eV": 13, "3 eV": 11, "5 eV": 7.5}, "colour_CIELAB": {"L*": 70, "a*": 4, "b*": -1, "C*": 4}, "sunlight_absorbed_by_an_opaque_piece_percent": 55, "daylight_through_a_10_nm_film_percent": 36, "width_of_hyperbolic_range_eV": 0.48, "absorption_of_a_small_sphere_in_water_um2_per_um3": {"400 to 700 nm": 16, "700 to 1350 nm": 6.1}, "mean_interband_ε2_from_800_to_2500_nm": 11}, "ground_state": {"method": "r²SCAN", "program": "dft", "energy_above_hull_meV_per_atom": 34, "magnetic_order": "none"}, "notes_on_the_results": {"notes": ["The free electrons' plasma energy is 3.22 eV (3.9 across c and 0.2 along c). The plasmon is given for light polarised across c, where the crystal conducts best. That polarisation's ε₁ first rises through zero at 0.95 eV, but with an ε₂ of 7.8 that is too damped to count as a plasmon. The lowest zero that is sharp, or has little loss, is the plasmon at 11.56 eV.", "Up to 8 eV, the mean ε₂ of the transitions between bands has local peaks of 17 at 1.3 eV, 14 at 2.7 eV and 12 at 3.8 eV. For light polarised across c, the ε₂ of the transitions between bands is already over 1 at 0.3 eV, the lowest energy that is looked at, so no onset is given. A clear window, in which it stays under 1 just above the plasmon, is looked for only where the plasmon lies under 5 eV.", "Between 0.5 and 5 eV, a small sphere of it in water absorbs with its most prominent peak at 3.24 eV, where its cross-section for each volume is 28 μm² per μm³ and ε is −0.35 + 9.2i for the polarisation that absorbs most. By 5 eV that cross-section has risen further, to 69. The sphere's plasmon needs ε₁ near −3.5 and a small ε₂.", "From 0.3 eV, the lowest energy that is looked at, to 0.78 eV the crystal is hyperbolic: ε₁ is negative for one polarisation and positive for another, and in both larger in size than ε₂. The loss matters least at 0.32 eV, where ε is −116 + 63i across c and 11 + 5.8i along c. Its upper end is set by the negative ε₁, and just beyond it ε is −12 + 12i across c."]}, "run_times": {"this_property": ["r²SCAN single point with independent-particle optics (12 atoms, 300 k-points, 152 bands, k·p interpolation between the k-points): 1.9 min on 4 vCPUs (AMD EPYC)."]}}